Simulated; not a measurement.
{"formula": "YSc4In5", "space_group": "P4/mmm", "property": "Bader charges", "method": {"name": "r²SCAN, with Bader's analysis of the density", "program": "our DFT code", "known_error": "In our tests on over 100 crystals, our DFT code's and VASP's mean charges of an element differed by 0.01 e in the median, and by about 0.3 e at most, in perchlorates, where our DFT code's match a calculation with all the electrons."}, "notes": ["A Bader charge is not an oxidation state: in a salt it's usually smaller, and in an alloy it also counts how the atoms share the space.", "Our own script averages the atoms' charges, and gives any maximum of the density on a bond between two like atoms of a non-metal or metalloid to those atoms.", "Electrons between the atoms, as in an electride, count as an atom's unless the density has a maximum there.", "The remaining notes are on the crystal's structure and ground state.", "r²SCAN can give a metal moments that are too large, or that the real one lacks, and can choose the wrong order."], "caution": "The crystal's structure or ground state is in some doubt; see the notes after the results.", "values": {"mean_charges_e": {"Y": 1.25, "Sc": 1.29, "In": -1.28}, "mean_basin_volumes_Å3": {"Y": 18.2, "Sc": 13.9, "In": 31.4}}, "structure": {"cell": {"a": 3.261, "c": 21.684}, "sites": [["Y", "1a", 0, 0, 0], ["Sc", "2g", 0, 0, 0.2055], ["Sc", "2g", 0, 0, 0.4018], ["In", "1d", 0.5, 0.5, 0.5], ["In", "2h", 0.5, 0.5, 0.1077], ["In", "2h", 0.5, 0.5, 0.3036]], "relaxed_in": "r²SCAN", "starting_structure": "a calculated one from the Alexandria database"}, "ground_state": {"method": "r²SCAN", "program": "our DFT code", "energy_above_hull_meV_per_atom": 15, "magnetic_order": "antiferromagnetic", "kind_of_order_is_decided_in_this_method": false}, "notes_on_the_results": {"notes": ["The remaining notes are on the crystal's structure and ground state.", "The magnetic order is undecided, since the lowest states are too close to rank with confidence."]}, "run_times": {"this_property": ["Our DFT code, r²SCAN single point with Bader charges (20 atoms, 256 k-points, spin-polarised): 72 s on 16 vCPUs (AMD EPYC)."]}}